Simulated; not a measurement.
{"formula": "Ca2ZnBi2", "space_group": "P2_1/c", "property": "Bader charges", "method": {"name": "r²SCAN+rVV10, with Bader's analysis of the density", "program": "our DFT code", "known_error": "In our tests on over 100 crystals, our DFT code's and VASP's mean charges of an element differed by 0.01 e in the median, and by about 0.3 e at most, in perchlorates, where our DFT code's match a calculation with all the electrons."}, "notes": ["Sites are numbered by element in the order of the structure's list, and are given only where an element's atoms differ by 0.05 e or more.", "A Bader charge is not an oxidation state: in a salt it's usually smaller, and in an alloy it also counts how the atoms share the space.", "Our own script averages the atoms' charges, and gives any maximum of the density on a bond between two like atoms of a non-metal or metalloid to those atoms.", "The values leave out spin–orbit coupling.", "The remaining notes are on the crystal's structure and ground state.", "Without spin–orbit coupling, the gap in r²SCAN+rVV10 of a compound of Pb, Bi or Po can be far wider than the real one, as it is in PbTe and Bi₂Te₃.", "With spin–orbit coupling a gap in r²SCAN+rVV10 is usually too narrow, so it needn't be nearer the real one than the gap without."], "values": {"mean_charges_e": {"Ca": 1.4, "Zn": 0.03, "Bi": -1.42}, "charges_of_unlike_sites_e": {"Bi1": -1.62, "Bi2": -1.21}, "mean_basin_volumes_Å3": {"Ca": 15.6, "Zn": 19.4, "Bi": 47.8}}, "structure": {"cell": {"a": 9.283, "b": 8.057, "c": 7.826, "beta": 89.88}, "sites": [["Ca", "4e", 0.0977, 0.2423, 0.0024], ["Ca", "4e", 0.3587, 0.7179, 0.507], ["Zn", "4e", 0.3806, 0.0822, 0.6746], ["Bi", "4e", 0.1295, 0.5711, 0.2447], ["Bi", "4e", 0.3655, 0.0913, 0.2776]], "relaxed_in": "r²SCAN+rVV10", "starting_structure": "a calculated one from the Alexandria database"}, "ground_state": {"method": "r²SCAN+rVV10", "program": "our DFT code", "energy_above_hull_meV_per_atom": 17, "magnetic_order": "none"}, "notes_on_the_results": {"notes": ["The remaining notes are on the crystal's structure and ground state.", "Another structure of this formula, one from OQMD in space group Cmc2_1, lies 9 meV per atom below the crystal.", "Spin–orbit coupling takes the ground state's density of states at the Fermi level from 0.00 to 0.13 per eV per atom."]}, "run_times": {"this_property": ["Our DFT code, r²SCAN+rVV10 single point with Bader charges (20 atoms, 72 k-points): 25 s on 16 vCPUs (AMD EPYC)."]}}